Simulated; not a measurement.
{"formula": "NaErO2", "space_group": "R-3m", "property": "orbital make-up of the electronic states", "method": {"name": "r²SCAN, with Löwdin's projections of the states", "program": "our DFT code", "known_error": "In our tests on 61 crystals, our DFT code and VASP agreed within 0.05 eV on a centre and 1 point on a share nine times in ten, but another choice of orbitals often changes a share by 10 to 60% of itself, and typically moves a centre by 0.1 eV, or by 0.3 for an early metal's d and 0.7 for a metal's p."}, "notes": ["Our DFT code projects the states on free atoms' orbitals, made orthogonal by Löwdin's method, and our own script averages over energy, so counts and shares are approximate.", "A shell's centre is the mean energy of the middle 80% of its filled states, over all its element's atoms, and its marks are the means around their 10% and 90% points. Its count includes its share of the bonds, so a formally empty shell has one too.", "What a shell has below the lowest energy that is counted, as in the 2s bands of N, O and F, is left out, so its count can be short.", "Energies are from the valence-band top, and states are counted down to −12 eV. A shell may have gaps between its marks, so its centre is a mean and needn't be a level. Weight in a distant band can pull a mark far out, and the centre too.", "The shares of the highest filled and the lowest empty state are means over any states that are degenerate with them. Those within 0.3 eV can differ, since a flatter band nearby can outweigh that state.", "The d shell of Er is wide enough to take in part of the neighbours' states, so its weight in the filled states can be too high.", "The remaining notes are on the crystal's structure and ground state.", "A real form can lie above another if it is made at high pressure or temperature. DFT can also misrank two forms, as r²SCAN puts rutile above anatase, and hcp Co above bcc.", "Er is calculated as trivalent, with its 4f electrons held in the core, so their moment and levels are left out. Its PAW file is pslibrary's, regenerated with an added f projector that was set by agreement with VASP.", "The gap in r²SCAN is usually too narrow, but the 4f levels that are left out, above all Pr's and Tb's, can really lie inside a wide gap, and make the real one narrower still."], "caution": "Some of these results are doubtful; see the notes after them.", "structure": {"cell": {"a": 3.356, "c": 16.444}, "sites": [["Na", "3a", 0, 0, 0], ["Er", "3b", 0, 0, 0.5], ["O", "6c", 0, 0, 0.2371]], "relaxed_in": "r²SCAN", "starting_structure": "a measured one from the Crystallography Open Database"}, "values": {"filled_shells": {"Er 5d": {"electrons_per_atom": 1.3, "centre_eV": -1.81, "lower_mark_eV": -2.7, "upper_mark_eV": -0.9}, "O 2p": {"electrons_per_atom": 5.0, "centre_eV": -1.2, "lower_mark_eV": -2.3, "upper_mark_eV": -0.3}}, "shares_within_0.3_eV_of_the_valence_band_top_percent": {"O 2p": 96, "Er 5d": 1, "the rest": 3}, "shares_within_0.3_eV_of_the_conduction_band_bottom_percent": {"Er 5d": 14, "O 2p": 6, "the rest": 80}, "shares_of_the_highest_filled_state_percent": {"O 2p": 98, "the rest": 2}, "shares_of_the_lowest_empty_state_percent": {"O 2p": 2, "Er 5d": 2, "the rest": 96}}, "ground_state": {"method": "r²SCAN", "program": "our DFT code", "energy_above_hull_meV_per_atom": 6, "magnetic_order_without_4f_moments": "none"}, "notes_on_the_results": {"notes": ["The rest of the states lies in shells that aren't named, such as most elements' outer s, or in no orbital, as between the atoms. At the conduction-band bottom it is so large that the named shells are a poor description. Most metals' empty p shells aren't projected on, so their neighbours' counts and shares take in part of that weight.", "The remaining notes are on the crystal's structure and ground state.", "The crystal lies 6 meV per atom above another structure of this formula, a measured one (COD 1533712) in space group C2/c."]}, "run_times": {"this_property": ["Our DFT code, r²SCAN single point with density of states (4 atoms, 9×9×9 k-mesh, 19×19×19 k-mesh for the density of states): 13 s on 4 vCPUs (AMD EPYC)."]}}